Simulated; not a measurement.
{"formula": "CuB2C8N8", "space_group": "C2/m", "property": "Bader charges", "method": {"name": "r²SCAN+rVV10, with Bader's analysis of the density", "program": "our DFT code", "known_error": "In our tests on over 100 crystals, our DFT code's and VASP's mean charges of an element differed by 0.01 e in the median, and by about 0.3 e at most, in perchlorates, where our DFT code's match a calculation with all the electrons."}, "notes": ["Sites are numbered by element in the order of the structure's list, and are given only where an element's atoms differ by 0.05 e or more.", "A Bader charge is not an oxidation state: in a salt it's usually smaller, and in an alloy it also counts how the atoms share the space.", "Our own script averages the atoms' charges, and gives any maximum of the density on a bond between two like atoms of a non-metal or metalloid to those atoms.", "The remaining notes are on the crystal's structure and ground state.", "Without a U, the gap in r²SCAN+rVV10 of a compound with moments on an open d shell can be several times too narrow.", "r²SCAN+rVV10 can choose the wrong magnetic order, or give one to a crystal that really has none."], "caution": "The crystal's structure or ground state is in some doubt; see the notes after the results.", "structure": {"cell": {"a": 13.084, "b": 7.255, "c": 5.898, "beta": 93.91}, "sites": [["Cu", "2a", 0, 0, 0], ["B", "4i", 0.3321, 0, 0.6398], ["C", "4i", 0.2168, 0, 0.7047], ["C", "4i", 0.3364, 0, 0.3727], ["C", "8j", 0.1119, 0.3225, 0.2558], ["N", "4i", 0.1324, 0, 0.7486], ["N", "4i", 0.3382, 0, 0.1776], ["N", "8j", 0.0717, 0.1939, 0.1799]], "relaxed_in": "r²SCAN+rVV10", "starting_structure": "a calculated one from the Materials Project"}, "values": {"mean_charges_e": {"Cu": 1.35, "B": 2.14, "C": 0.61, "N": -1.32}, "charges_of_unlike_sites_e": {"C1": 0.59, "C2": 0.53, "C3": 0.67, "N1": -1.31, "N2": -1.28, "N3": -1.34}, "mean_basin_volumes_Å3": {"Cu": 8.9, "B": 1.9, "C": 12.1, "N": 20.7}}, "ground_state": {"method": "r²SCAN+rVV10", "program": "our DFT code", "energy_above_hull_meV_per_atom": 633, "magnetic_order": "ferromagnetic", "kind_of_order_is_decided_in_this_method": false}, "notes_on_the_results": {"notes": ["The remaining notes are on the crystal's structure and ground state.", "The magnetic order is undecided, since the lowest states are too close to rank with confidence."]}, "run_times": {"this_property": ["Our DFT code, r²SCAN+rVV10 single point with Bader charges (19 atoms, 240 k-points, spin-polarised): 26 s on 16 vCPUs (AMD EPYC)."]}}